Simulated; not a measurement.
{"formula": "AuSbS2", "space_group": "P-1", "property": "effective masses", "method": {"name": "r²SCAN+rVV10 without spin–orbit coupling or phonons, as the bare bands' conductivity masses, averaged over each edge's carriers at 300 K", "program": "The DFT code and BoltzTraP2 26.3.1", "known_error": "In our tests against HSE06 with spin–orbit coupling, r²SCAN's mean masses were 8% off for the electrons of 12 semiconductors and 13% off for the holes of nine, which were mostly too light."}, "notes": ["A carrier's mass is the harmonic mean over directions.", "The distance to the next band is the least at one k-point, among the states within 0.1 eV of the edge.", "Spin–orbit coupling on its heavy atoms can change the masses markedly.", "Coordinates of k are in the reciprocal axes of the conventional cell.", "The remaining notes are on the crystal's structure and ground state.", "The gap in r²SCAN+rVV10 is typically 20 to 30% too narrow, by our tests."], "caution": "The crystal's structure or ground state is in some doubt; see the notes after the results.", "structure": {"cell": {"a": 5.561, "b": 6.46, "c": 6.531, "alpha": 117.8, "beta": 84.66, "gamma": 100.7}, "sites": [["Au", "2i", 0.0389, 0.472, 0.2285], ["Sb", "2i", 0.3577, 0.1092, 0.3129], ["S", "2i", 0.2295, 0.8757, 0.8613], ["S", "2i", 0.4037, 0.7206, 0.2735]], "relaxed_in": "r²SCAN+rVV10", "starting_structure": "a calculated one from the Alexandria database"}, "values": {"electron_mass_mₑ": 0.43, "electron_masses_by_direction_mₑ": {"at 11° from [1−10]": 0.29, "at 10° from [111]": 0.46, "at 13° from [10−1]": 0.69}, "electron_mass_within_layers_mₑ": 0.51, "electron_density_of_states_mass_mₑ": 0.74, "effective_density_of_conduction_states_at_300_K_per_cm3": 1.6e+19, "conduction_bottom_at": "zone-boundary point k = (0.5, −0.5, 0.5)", "distance_to_the_next_conduction_band_eV": 0.83, "hole_mass_mₑ": 0.77, "hole_masses_by_direction_mₑ": {"at 23° from the normal to the ab plane": 0.32, "at 9° from [110]": 1.9, "at 18° from [1−1−1]": 3.7}, "hole_mass_within_layers_mₑ": 0.55, "hole_density_of_states_mass_mₑ": 3.9, "effective_density_of_valence_states_at_300_K_per_cm3": 1.9e+20, "valence_top_at": "near k = (−0.18, 0.15, 0.09)", "distance_to_the_next_valence_band_eV": 0.0}, "ground_state": {"method": "r²SCAN+rVV10", "program": "dft", "energy_above_hull_meV_per_atom": 86, "magnetic_order": "none"}, "notes_on_the_results": {"notes": ["The remaining notes are on the crystal's structure and ground state.", "The crystal's relaxation moved far from the starting structure.", "Another structure of this formula, one built by analogy in space group C2/c, lies 39 meV per atom below the crystal."]}, "run_times": {"this_property": ["r²SCAN+rVV10 single point with band energies, 5 runs (8 atoms, 48 k-points): from 8 s (bands at 146 k-points) to 15 s (bands at 292 k-points) on 16 vCPUs (AMD EPYC), summing to 52 s.", "r²SCAN+rVV10 single point with band energies (8 atoms, 48 k-points, bands at 1 k-point): 8 s on 4 vCPUs (AMD EPYC).", "BoltzTraP2, band interpolation and Boltzmann transport (8 atoms, 3 bands, 663 irreducible k-points): 11 s on 4 vCPUs (AMD EPYC).", "Together these used 15 vCPU-minutes."]}}